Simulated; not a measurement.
{"material": "amorphous Pr₀.₇Al₀.₃O₁.₅ on GaN", "family": "amorphous insulators on GaN and silicon carbide", "design": {"channel": "GaN", "host": "Pr", "guest": "Al", "share": 0.3, "nitrogen": 0}, "what": "one periodic stack of amorphous Pr₀.₇Al₀.₃O₁.₅ and GaN(0001), with two interfaces", "formula": "Al12Ga120Pr28H18N120O69", "method": "Quenched from the melt with the learned potential PET-MAD, and partly relaxed in r²SCAN (our DFT code) with the channel's inner planes held. The barriers use this stack's line-up, HSE06 edges for the channel, and dielectric-dependent PBE0 edges for the vibrating glass. The channel is two mirrored halves, whose backs are capped with hydrogen and face each other across a gap.", "check_against_measurements": {"summary": "Barriers for holes were compared with 18 photoemission values from three groups, mostly of simple oxides on GaN. A change of insulator within one group's values was 0.63 eV off, against 1.03 eV for predicting no change, but among the metal oxides alone it was hardly better than predicting no change. Barriers for electrons failed the same check (1.6 eV off, no better than no change), and oxynitrides, the interface's own dipole and the other properties are unchecked.", "properties": {"barrier for holes": {"bar": "missed, with an error in a change of 0.63 eV, where 0.5 was allowed and predicting no change gives 1.03", "least_change_taken_as_resolved": "0.65 eV"}}, "failed": {"barrier for electrons": "an error in a change of 1.63 eV, against a bar of 0.50 and 1.60 for predicting no change"}}, "known_limit": "Against 12 measured cases on GaN and SiC, ten of this method's conduction edges were within about 0.8 eV, as often high as low. MgO's was about 3 eV too low, and that of an oxide of Al and Ti 1.5 eV too high. So a change in the barrier for electrons between insulators was no better than predicting none. Where our DFT code holds a lanthanide's 4f shell in the core, it uses pslibrary's PAW files with an added f projector. That projector was set by agreement with VASP, so a repeat in VASP isn't wholly independent.", "caveats": ["The learned potential treated Pr as La. DFT has Pr with its 4f shell in the core, so the edges leave out any 4f levels.", "By our own rule, a cell is partly crystallised if its cations' strongest Bragg peak is over half a perfect crystal's. Glassy ones have 0.15 to 0.4 of it, and some lie between.", "The hybrid's gaps of these glasses can miss those of real films by about 2 eV either way. Silica's is 9.9 eV against a measured 8.9 (Afanas'ev and Stesmans, 2000), and MgO's barriers on GaN are 2.3 eV for holes and 0.1 for electrons, against a measured 1.2 and 2.8 (Supardan and colleagues, 2019)."], "quench_ps": 13.8, "partly_crystallised": false, "strongest_bragg_peak_of_the_cations": 0.236, "barriers_ev": {"electrons": 1.736, "holes": 0.456}, "r2scan_gap_at_one_k_point_ev": 1.579, "largest_force_left_ev_angstrom": 0.097, "structure_from_learned_potential": {"lattice_angstrom": [[9.567, 5.524, 0.0], [-9.567, 5.524, 0.0], [0.0, 0.0, 46.425]], "sites_fractional": [["Ga", 0.0011, 0.4998, 0.5957], ["Ga", 0.1639, 0.8326, 0.6009], ["Ga", 0.997, 0.997, 0.6052], ["Ga", 0.1671, 0.3331, 0.6068], ["Ga", 0.3268, 0.6634, 0.6072], ["Ga", 0.3295, 0.1635, 0.5947], ["Ga", 0.4957, 0.4983, 0.6066], ["Ga", 0.6623, 0.8268, 0.6039], ["Ga", 0.4978, 0.9954, 0.6054], ["Ga", 0.667, 0.3272, 0.6043], ["Ga", 0.833, 0.6664, 0.6045], ["Ga", 0.8323, 0.1626, 0.6069], ["N", 0.1662, 0.6672, 0.5888], ["N", 0.3339, 0.9984, 0.5891], ["N", 0.1622, 0.1649, 0.5903], ["N", 0.3309, 0.4987, 0.5916], ["N", 0.4937, 0.8272, 0.591], ["N", 0.4994, 0.3319, 0.591], ["N", 0.6638, 0.659, 0.5907], ["N", 0.8319, 0.9977, 0.5912], ["N", 0.6661, 0.1609, 0.5908], ["N", 0.8317, 0.4985, 0.5904], ["N", 0.996, 0.8323, 0.5893], ["N", 0.9989, 0.3302, 0.5912], ["Ga", 0.1692, 0.668, 0.5469], ["Ga", 0.3346, 0.9983, 0.5468], ["Ga", 0.1633, 0.1664, 0.5476], ["Ga", 0.3333, 0.5004, 0.5495], ["Ga", 0.499, 0.8321, 0.5491], ["Ga", 0.5023, 0.3362, 0.5478], ["Ga", 0.666, 0.6658, 0.5487], ["Ga", 0.8327, 0.9995, 0.549], ["Ga", 0.6669, 0.1651, 0.549], ["Ga", 0.8317, 0.5004, 0.5475], ["Ga", 0.9987, 0.8334, 0.5479], ["Ga", 0.9996, 0.3302, 0.5481], ["N", 0.0, 0.5, 0.5346], ["N", 0.1667, 0.8333, 0.5346], ["N", 0.0, 0.0, 0.5346], ["N", 0.1667, 0.3333, 0.5346], ["N", 0.3333, 0.6667, 0.5346], ["N", 0.3333, 0.1667, 0.5346], ["N", 0.5, 0.5, 0.5346], ["N", 0.6667, 0.8333, 0.5346], ["N", 0.5, 0.0, 0.5346], ["N", 0.6667, 0.3333, 0.5346], ["N", 0.8333, 0.6667, 0.5346], ["N", 0.8333, 0.1667, 0.5346], ["Ga", 0.0, 0.5, 0.4925], ["Ga", 0.1667, 0.8333, 0.4925], ["Ga", 0.0, 0.0, 0.4925], ["Ga", 0.1667, 0.3333, 0.4925], ["Ga", 0.3333, 0.6667, 0.4925], ["Ga", 0.3333, 0.1667, 0.4925], ["Ga", 0.5, 0.5, 0.4925], ["Ga", 0.6667, 0.8333, 0.4925], ["Ga", 0.5, 0.0, 0.4925], ["Ga", 0.6667, 0.3333, 0.4925], ["Ga", 0.8333, 0.6667, 0.4925], ["Ga", 0.8333, 0.1667, 0.4925], ["N", 0.1667, 0.6667, 0.4787], ["N", 0.3333, 1.0, 0.4787], ["N", 0.1667, 0.1667, 0.4787], ["N", 0.3333, 0.5, 0.4787], ["N", 0.5, 0.8333, 0.4787], ["N", 0.5, 0.3333, 0.4787], ["N", 0.6667, 0.6667, 0.4787], ["N", 0.8333, 1.0, 0.4787], ["N", 0.6667, 0.1667, 0.4787], ["N", 0.8333, 0.5, 0.4787], ["N", 0.0, 0.8333, 0.4787], ["N", 1.0, 0.3333, 0.4787], ["Ga", 0.1667, 0.6667, 0.4365], ["Ga", 0.3333, 1.0, 0.4365], ["Ga", 0.1667, 0.1667, 0.4365], ["Ga", 0.3333, 0.5, 0.4365], ["Ga", 0.5, 0.8333, 0.4365], ["Ga", 0.5, 0.3333, 0.4365], ["Ga", 0.6667, 0.6667, 0.4365], ["Ga", 0.8333, 1.0, 0.4365], ["Ga", 0.6667, 0.1667, 0.4365], ["Ga", 0.8333, 0.5, 0.4365], ["Ga", 0.0, 0.8333, 0.4365], ["Ga", 1.0, 0.3333, 0.4365], ["N", 0.0, 0.5, 0.4227], ["N", 0.1667, 0.8333, 0.4227], ["N", 0.0, 0.0, 0.4227], ["N", 0.1667, 0.3333, 0.4227], ["N", 0.3333, 0.6667, 0.4227], ["N", 0.3333, 0.1667, 0.4227], ["N", 0.5, 0.5, 0.4227], ["N", 0.6667, 0.8333, 0.4227], ["N", 0.5, 0.0, 0.4227], ["N", 0.6667, 0.3333, 0.4227], ["N", 0.8333, 0.6667, 0.4227], ["N", 0.8333, 0.1667, 0.4227], ["Ga", 0.0, 0.5, 0.3806], ["Ga", 0.1667, 0.8333, 0.3806], ["Ga", 0.0, 0.0, 0.3806], ["Ga", 0.1667, 0.3333, 0.3806], ["Ga", 0.3333, 0.6667, 0.3806], ["Ga", 0.3333, 0.1667, 0.3806], ["Ga", 0.5, 0.5, 0.3806], ["Ga", 0.6667, 0.8333, 0.3806], ["Ga", 0.5, 0.0, 0.3806], ["Ga", 0.6667, 0.3333, 0.3806], ["Ga", 0.8333, 0.6667, 0.3806], ["Ga", 0.8333, 0.1667, 0.3806], ["N", 0.1667, 0.6667, 0.3668], ["N", 0.3333, 1.0, 0.3668], ["N", 0.1667, 0.1667, 0.3668], ["N", 0.3333, 0.5, 0.3668], ["N", 0.5, 0.8333, 0.3668], ["N", 0.5, 0.3333, 0.3668], ["N", 0.6667, 0.6667, 0.3668], ["N", 0.8333, 1.0, 0.3668], ["N", 0.6667, 0.1667, 0.3668], ["N", 0.8333, 0.5, 0.3668], ["N", 0.0, 0.8333, 0.3668], ["N", 1.0, 0.3333, 0.3668], ["H", 0.3333, 1.0, 0.3448], ["H", 0.1667, 0.1667, 0.3448], ["H", 0.3333, 0.5, 0.3448], ["H", 0.5, 0.8333, 0.3448], ["H", 0.6667, 0.6667, 0.3448], ["H", 0.6667, 0.1667, 0.3448], ["H", 0.8333, 0.5, 0.3448], ["H", 0.0, 0.8333, 0.3448], ["H", 1.0, 0.3333, 0.3448], ["Ga", 0.9988, 0.5005, 0.9987], ["Ga", 0.1647, 0.8348, 0.9972], ["Ga", 0.0061, 0.0064, 0.0006], ["Ga", 0.1684, 0.3415, 0.0005], ["Ga", 0.3397, 0.6721, 0.013], ["Ga", 0.3347, 0.1744, 0.9974], ["Ga", 0.5009, 0.5048, 0.0017], ["Ga", 0.6794, 0.8382, 0.0022], ["Ga", 0.5011, 0.0014, 0.9989], ["Ga", 0.6688, 0.331, 0.9972], ["Ga", 0.823, 0.6581, 0.9992], ["Ga", 0.839, 0.1715, 0.9974], ["N", 0.1687, 0.6706, 0.0136], ["N", 0.3321, 0.0029, 0.0118], ["N", 0.1723, 0.1754, 0.0138], ["N", 0.3351, 0.502, 0.0164], ["N", 0.5091, 0.8393, 0.0144], ["N", 0.5037, 0.3366, 0.0125], ["N", 0.6662, 0.6676, 0.0158], ["N", 0.8406, 0.0083, 0.0142], ["N", 0.6686, 0.1658, 0.0126], ["N", 0.8327, 0.4979, 0.0131], ["N", 0.9962, 0.8296, 0.0122], ["N", 0.0001, 0.3369, 0.0138], ["Ga", 0.1623, 0.6669, 0.0568], ["Ga", 0.3329, 0.0007, 0.0547], ["Ga", 0.1681, 0.1677, 0.0557], ["Ga", 0.3333, 0.4964, 0.0582], ["Ga", 0.5053, 0.8385, 0.0575], ["Ga", 0.5009, 0.3327, 0.0551], ["Ga", 0.6672, 0.6665, 0.0568], ["Ga", 0.8356, 0.0028, 0.056], ["Ga", 0.6681, 0.1676, 0.0549], ["Ga", 0.8323, 0.4991, 0.0553], ["Ga", 0.9989, 0.8324, 0.055], ["Ga", 0.9993, 0.3332, 0.0556], ["N", 0.0, 0.5, 0.0697], ["N", 0.1667, 0.8333, 0.0697], ["N", 0.0, 0.0, 0.0697], ["N", 0.1667, 0.3333, 0.0697], ["N", 0.3333, 0.6667, 0.0697], ["N", 0.3333, 0.1667, 0.0697], ["N", 0.5, 0.5, 0.0697], ["N", 0.6667, 0.8333, 0.0697], ["N", 0.5, 0.0, 0.0697], ["N", 0.6667, 0.3333, 0.0697], ["N", 0.8333, 0.6667, 0.0697], ["N", 0.8333, 0.1667, 0.0697], ["Ga", 0.0, 0.5, 0.1119], ["Ga", 0.1667, 0.8333, 0.1119], ["Ga", 0.0, 0.0, 0.1119], ["Ga", 0.1667, 0.3333, 0.1119], ["Ga", 0.3333, 0.6667, 0.1119], ["Ga", 0.3333, 0.1667, 0.1119], ["Ga", 0.5, 0.5, 0.1119], ["Ga", 0.6667, 0.8333, 0.1119], ["Ga", 0.5, 0.0, 0.1119], ["Ga", 0.6667, 0.3333, 0.1119], ["Ga", 0.8333, 0.6667, 0.1119], ["Ga", 0.8333, 0.1667, 0.1119], ["N", 0.1667, 0.6667, 0.1257], ["N", 0.3333, 1.0, 0.1257], ["N", 0.1667, 0.1667, 0.1257], ["N", 0.3333, 0.5, 0.1257], ["N", 0.5, 0.8333, 0.1257], ["N", 0.5, 0.3333, 0.1257], ["N", 0.6667, 0.6667, 0.1257], ["N", 0.8333, 1.0, 0.1257], ["N", 0.6667, 0.1667, 0.1257], ["N", 0.8333, 0.5, 0.1257], ["N", 0.0, 0.8333, 0.1257], ["N", 1.0, 0.3333, 0.1257], ["Ga", 0.1667, 0.6667, 0.1678], ["Ga", 0.3333, 1.0, 0.1678], ["Ga", 0.1667, 0.1667, 0.1678], ["Ga", 0.3333, 0.5, 0.1678], ["Ga", 0.5, 0.8333, 0.1678], ["Ga", 0.5, 0.3333, 0.1678], ["Ga", 0.6667, 0.6667, 0.1678], ["Ga", 0.8333, 1.0, 0.1678], ["Ga", 0.6667, 0.1667, 0.1678], ["Ga", 0.8333, 0.5, 0.1678], ["Ga", 0.0, 0.8333, 0.1678], ["Ga", 1.0, 0.3333, 0.1678], ["N", 0.0, 0.5, 0.1816], ["N", 0.1667, 0.8333, 0.1816], ["N", 0.0, 0.0, 0.1816], ["N", 0.1667, 0.3333, 0.1816], ["N", 0.3333, 0.6667, 0.1816], ["N", 0.3333, 0.1667, 0.1816], ["N", 0.5, 0.5, 0.1816], ["N", 0.6667, 0.8333, 0.1816], ["N", 0.5, 0.0, 0.1816], ["N", 0.6667, 0.3333, 0.1816], ["N", 0.8333, 0.6667, 0.1816], ["N", 0.8333, 0.1667, 0.1816], ["Ga", 0.0, 0.5, 0.2238], ["Ga", 0.1667, 0.8333, 0.2238], ["Ga", 0.0, 0.0, 0.2238], ["Ga", 0.1667, 0.3333, 0.2238], ["Ga", 0.3333, 0.6667, 0.2238], ["Ga", 0.3333, 0.1667, 0.2238], ["Ga", 0.5, 0.5, 0.2238], ["Ga", 0.6667, 0.8333, 0.2238], ["Ga", 0.5, 0.0, 0.2238], ["Ga", 0.6667, 0.3333, 0.2238], ["Ga", 0.8333, 0.6667, 0.2238], ["Ga", 0.8333, 0.1667, 0.2238], ["N", 0.1667, 0.6667, 0.2376], ["N", 0.3333, 1.0, 0.2376], ["N", 0.1667, 0.1667, 0.2376], ["N", 0.3333, 0.5, 0.2376], ["N", 0.5, 0.8333, 0.2376], ["N", 0.5, 0.3333, 0.2376], ["N", 0.6667, 0.6667, 0.2376], ["N", 0.8333, 1.0, 0.2376], ["N", 0.6667, 0.1667, 0.2376], ["N", 0.8333, 0.5, 0.2376], ["N", 0.0, 0.8333, 0.2376], ["N", 1.0, 0.3333, 0.2376], ["H", 0.3333, 1.0, 0.2595], ["H", 0.1667, 0.1667, 0.2595], ["H", 0.3333, 0.5, 0.2595], ["H", 0.5, 0.8333, 0.2595], ["H", 0.6667, 0.6667, 0.2595], ["H", 0.6667, 0.1667, 0.2595], ["H", 0.8333, 0.5, 0.2595], ["H", 0.0, 0.8333, 0.2595], ["H", 1.0, 0.3333, 0.2595], ["O", 0.8821, 0.0734, 0.7972], ["O", 0.7716, 0.6303, 0.9604], ["Pr", 0.8902, 0.1193, 0.8678], ["Al", 0.9894, 0.0029, 0.8057], ["Pr", 0.9383, 0.8342, 0.7347], ["Pr", 0.3012, 0.496, 0.6792], ["O", 0.0444, 0.8365, 0.8876], ["O", 0.4436, 0.2053, 0.8936], ["Al", 0.2994, 0.1381, 0.8164], ["Al", 0.5823, 0.1377, 0.722], ["Pr", 0.2926, 0.8382, 0.6773], ["O", 0.2649, 0.6968, 0.7604], ["O", 0.1878, 0.3907, 0.9624], ["O", 0.5007, 0.7321, 0.9288], ["O", 0.8602, 0.6838, 0.6443], ["O", 0.3691, 0.086, 0.7884], ["O", 0.6746, 0.6458, 0.9102], ["O", 0.1612, 0.3145, 0.6453], ["O", 0.764, 0.5621, 0.8146], ["Pr", 0.6561, 0.8713, 0.8163], ["Pr", 0.4538, 0.6496, 0.8823], ["O", 0.7081, 0.5927, 0.7436], ["O", 0.8442, 0.1652, 0.6464], ["Al", 0.9209, 0.6868, 0.7978], ["Al", 0.1064, 0.9808, 0.8647], ["Al", 0.0145, 0.8355, 0.6569], ["O", 0.2705, 0.6401, 0.6446], ["O", 0.7212, 0.84, 0.9634], ["O", 0.0078, 0.6841, 0.7663], ["O", 0.0177, 0.52, 0.9595], ["O", 0.8558, 0.1787, 0.9576], ["O", 0.605, 0.3028, 0.8289], ["Pr", 0.8569, 0.4089, 0.8367], ["Pr", 0.6135, 0.1648, 0.7881], ["Al", 0.7087, 0.4501, 0.727], ["O", 0.6744, 0.3284, 0.6429], ["O", 0.9183, 0.8419, 0.7889], ["O", 0.6089, 0.2841, 0.7427], ["Pr", 0.4636, 0.2568, 0.6694], ["Al", 0.6194, 0.6805, 0.945], ["O", 0.4887, 0.5311, 0.9627], ["O", 0.3723, 0.4128, 0.8968], ["O", 0.2434, 0.9969, 0.8416], ["O", 0.1592, 0.8426, 0.6396], ["O", 0.8722, 0.5284, 0.8792], ["Pr", 0.66, 0.975, 0.6733], ["Pr", 0.6809, 0.9846, 0.9304], ["O", 0.1617, 0.8249, 0.957], ["O", 0.7378, 0.1542, 0.8357], ["Pr", 0.0398, 0.1483, 0.6833], ["O", 0.1584, 0.1368, 0.7988], ["O", 0.5787, 0.0174, 0.7468], ["O", 0.2809, 0.2708, 0.6949], ["Pr", 0.044, 0.4999, 0.7481], ["Pr", 0.0967, 0.2095, 0.9304], ["O", 0.9911, 0.2937, 0.9], ["Pr", 0.2608, 0.6196, 0.9484], ["O", 0.4859, 0.4818, 0.6462], ["O", 0.0406, 0.0218, 0.9619], ["O", 0.4347, 0.0657, 0.6993], ["Pr", 0.1574, 0.7049, 0.872], ["Pr", 0.7944, 0.6911, 0.8667], ["Pr", 0.8688, 0.38, 0.674], ["O", 0.4905, 0.9707, 0.9598], ["Al", 0.5538, 0.5581, 0.7619], ["O", 0.6309, 0.4358, 0.6931], ["O", 0.8772, 0.3381, 0.7846], ["O", 0.477, 0.4246, 0.7883], ["Pr", 0.3429, 0.0061, 0.9319], ["Pr", 0.5344, 0.3856, 0.9321], ["O", 0.5791, 0.7117, 0.7787], ["O", 0.3478, 0.1962, 0.9573], ["O", 0.4934, 0.9345, 0.81], ["O", 0.7259, 0.1891, 0.6985], ["Pr", 0.2638, 0.2568, 0.7483], ["O", 0.0577, 0.8277, 0.6926], ["O", 0.0662, 0.0765, 0.731], ["O", 0.3662, 0.892, 0.8906], ["O", 0.0122, 0.986, 0.6447], ["O", 0.4769, 0.9836, 0.6443], ["O", 0.9606, 0.9507, 0.8428], ["O", 0.4216, 0.5169, 0.7352], ["Pr", 0.675, 0.6581, 0.6756], ["O", 0.6549, 0.807, 0.6425], ["O", 0.1326, 0.3547, 0.7743], ["O", 0.6583, 0.8603, 0.8642], ["O", 0.5607, 0.5714, 0.8435], ["Al", 0.341, 0.2676, 0.8767], ["O", 0.8873, 0.9875, 0.9097], ["Pr", 0.9395, 0.8265, 0.936], ["Pr", 0.8653, 0.3707, 0.9254], ["Al", 0.5725, 0.4436, 0.8214], ["O", 0.2985, 0.6515, 0.8372], ["O", 0.2185, 0.5894, 0.9032], ["Pr", 0.2795, 0.4538, 0.8177], ["O", 0.6681, 0.3164, 0.9574], ["O", 0.7904, 0.8743, 0.6993], ["O", 0.0373, 0.6879, 0.825], ["O", 0.0413, 0.3283, 0.8306], ["O", 0.0748, 0.3958, 0.6993], ["O", 0.1636, 0.1402, 0.882], ["O", 0.4486, 0.7589, 0.6931], ["Al", 0.9748, 0.2583, 0.7957], ["Pr", 0.4785, 0.7758, 0.7425], ["O", 0.8783, 0.4941, 0.7168], ["Pr", 0.258, 0.8257, 0.7986], ["Pr", 0.5278, 0.0828, 0.8626], ["O", 0.6977, 0.152, 0.897], ["O", 0.3639, 0.2932, 0.8384]]}, "structure_after_r2scan": {"lattice_angstrom": [[9.567, 5.524, 0.0], [-9.567, 5.524, 0.0], [0.0, 0.0, 46.425]], "sites_fractional": [["Ga", 0.0025, 0.5001, 0.5972], ["Ga", 0.1645, 0.8339, 0.6012], ["Ga", 0.9962, 0.9966, 0.6062], ["Ga", 0.1678, 0.3321, 0.6077], ["Ga", 0.3254, 0.6628, 0.6078], ["Ga", 0.3292, 0.1632, 0.5953], ["Ga", 0.494, 0.4988, 0.6072], ["Ga", 0.6618, 0.8257, 0.6042], ["Ga", 0.4982, 0.9941, 0.6066], ["Ga", 0.6654, 0.3272, 0.6055], ["Ga", 0.8342, 0.6658, 0.6039], ["Ga", 0.8312, 0.1607, 0.6085], ["N", 0.166, 0.6682, 0.589], ["N", 0.3356, 0.999, 0.5894], ["N", 0.1613, 0.1634, 0.5905], ["N", 0.3298, 0.4986, 0.5917], ["N", 0.4935, 0.8265, 0.5912], ["N", 0.4985, 0.3327, 0.5913], ["N", 0.6638, 0.6581, 0.5908], ["N", 0.8314, 0.9974, 0.5916], ["N", 0.6663, 0.1611, 0.5917], ["N", 0.832, 0.4969, 0.5906], ["N", 0.9966, 0.8334, 0.5893], ["N", 0.9986, 0.3293, 0.5921], ["Ga", 0.1689, 0.6679, 0.5473], ["Ga", 0.335, 0.9985, 0.5473], ["Ga", 0.1631, 0.1662, 0.548], ["Ga", 0.3332, 0.5005, 0.5498], ["Ga", 0.4987, 0.832, 0.5495], ["Ga", 0.5023, 0.3364, 0.5483], ["Ga", 0.6659, 0.6656, 0.549], ["Ga", 0.8328, 0.9997, 0.5495], ["Ga", 0.6669, 0.165, 0.5497], ["Ga", 0.8319, 0.5001, 0.548], ["Ga", 0.9988, 0.8339, 0.5481], ["Ga", 0.9994, 0.3301, 0.5488], ["N", 0.0, 0.5, 0.5346], ["N", 0.1667, 0.8333, 0.5346], ["N", 0.0, 0.0, 0.5346], ["N", 0.1667, 0.3333, 0.5346], ["N", 0.3333, 0.6667, 0.5346], ["N", 0.3333, 0.1667, 0.5346], ["N", 0.5, 0.5, 0.5346], ["N", 0.6667, 0.8333, 0.5346], ["N", 0.5, 0.0, 0.5346], ["N", 0.6667, 0.3333, 0.5346], ["N", 0.8333, 0.6667, 0.5346], ["N", 0.8333, 0.1667, 0.5346], ["Ga", 0.0, 0.5, 0.4925], ["Ga", 0.1667, 0.8333, 0.4925], ["Ga", 0.0, 0.0, 0.4925], ["Ga", 0.1667, 0.3333, 0.4925], ["Ga", 0.3333, 0.6667, 0.4925], ["Ga", 0.3333, 0.1667, 0.4925], ["Ga", 0.5, 0.5, 0.4925], ["Ga", 0.6667, 0.8333, 0.4925], ["Ga", 0.5, 0.0, 0.4925], ["Ga", 0.6667, 0.3333, 0.4925], ["Ga", 0.8333, 0.6667, 0.4925], ["Ga", 0.8333, 0.1667, 0.4925], ["N", 0.1667, 0.6667, 0.4787], ["N", 0.3333, 1.0, 0.4787], ["N", 0.1667, 0.1667, 0.4787], ["N", 0.3333, 0.5, 0.4787], ["N", 0.5, 0.8333, 0.4787], ["N", 0.5, 0.3333, 0.4787], ["N", 0.6667, 0.6667, 0.4787], ["N", 0.8333, 1.0, 0.4787], ["N", 0.6667, 0.1667, 0.4787], ["N", 0.8333, 0.5, 0.4787], ["N", 0.0, 0.8333, 0.4787], ["N", 1.0, 0.3333, 0.4787], ["Ga", 0.1667, 0.6667, 0.4365], ["Ga", 0.3333, 1.0, 0.4365], ["Ga", 0.1667, 0.1667, 0.4365], ["Ga", 0.3333, 0.5, 0.4365], ["Ga", 0.5, 0.8333, 0.4365], ["Ga", 0.5, 0.3333, 0.4365], ["Ga", 0.6667, 0.6667, 0.4365], ["Ga", 0.8333, 1.0, 0.4365], ["Ga", 0.6667, 0.1667, 0.4365], ["Ga", 0.8333, 0.5, 0.4365], ["Ga", 0.0, 0.8333, 0.4365], ["Ga", 1.0, 0.3333, 0.4365], ["N", 0.0, 0.5, 0.4227], ["N", 0.1667, 0.8333, 0.4227], ["N", 0.0, 0.0, 0.4227], ["N", 0.1667, 0.3333, 0.4227], ["N", 0.3333, 0.6667, 0.4227], ["N", 0.3333, 0.1667, 0.4227], ["N", 0.5, 0.5, 0.4227], ["N", 0.6667, 0.8333, 0.4227], ["N", 0.5, 0.0, 0.4227], ["N", 0.6667, 0.3333, 0.4227], ["N", 0.8333, 0.6667, 0.4227], ["N", 0.8333, 0.1667, 0.4227], ["Ga", 0.0, 0.5, 0.3806], ["Ga", 0.1667, 0.8333, 0.3806], ["Ga", 0.0, 0.0, 0.3806], ["Ga", 0.1667, 0.3333, 0.3806], ["Ga", 0.3333, 0.6667, 0.3806], ["Ga", 0.3333, 0.1667, 0.3806], ["Ga", 0.5, 0.5, 0.3806], ["Ga", 0.6667, 0.8333, 0.3806], ["Ga", 0.5, 0.0, 0.3806], ["Ga", 0.6667, 0.3333, 0.3806], ["Ga", 0.8333, 0.6667, 0.3806], ["Ga", 0.8333, 0.1667, 0.3806], ["N", 0.1667, 0.6667, 0.3668], ["N", 0.3333, 1.0, 0.3668], ["N", 0.1667, 0.1667, 0.3668], ["N", 0.3333, 0.5, 0.3668], ["N", 0.5, 0.8333, 0.3668], ["N", 0.5, 0.3333, 0.3668], ["N", 0.6667, 0.6667, 0.3668], ["N", 0.8333, 1.0, 0.3668], ["N", 0.6667, 0.1667, 0.3668], ["N", 0.8333, 0.5, 0.3668], ["N", 0.0, 0.8333, 0.3668], ["N", 1.0, 0.3333, 0.3668], ["H", 0.3333, 1.0, 0.3448], ["H", 0.1667, 0.1667, 0.3448], ["H", 0.3333, 0.5, 0.3448], ["H", 0.5, 0.8333, 0.3448], ["H", 0.6667, 0.6667, 0.3448], ["H", 0.6667, 0.1667, 0.3448], ["H", 0.8333, 0.5, 0.3448], ["H", 0.0, 0.8333, 0.3448], ["H", 1.0, 0.3333, 0.3448], ["Ga", 0.9958, 0.4985, 0.9983], ["Ga", 0.1639, 0.8348, 0.9973], ["Ga", 0.0069, 0.0078, 0.9999], ["Ga", 0.1683, 0.343, 0.9997], ["Ga", 0.3399, 0.6717, 0.0118], ["Ga", 0.3349, 0.1754, 0.9975], ["Ga", 0.5019, 0.5041, 0.0021], ["Ga", 0.6792, 0.8388, 0.0017], ["Ga", 0.5007, 0.0026, 0.9984], ["Ga", 0.6691, 0.3325, 0.9967], ["Ga", 0.8243, 0.6605, 0.9989], ["Ga", 0.8374, 0.1704, 0.9963], ["N", 0.1683, 0.6696, 0.0132], ["N", 0.3318, 0.0031, 0.0119], ["N", 0.1724, 0.177, 0.0136], ["N", 0.3355, 0.5022, 0.0162], ["N", 0.5086, 0.84, 0.0142], ["N", 0.5042, 0.3362, 0.013], ["N", 0.6669, 0.6689, 0.0158], ["N", 0.8409, 0.0087, 0.0139], ["N", 0.6684, 0.1666, 0.0123], ["N", 0.8321, 0.4991, 0.0132], ["N", 0.9972, 0.8317, 0.0124], ["N", 0.9986, 0.3357, 0.0135], ["Ga", 0.1626, 0.6668, 0.0563], ["Ga", 0.3328, 0.0009, 0.0545], ["Ga", 0.168, 0.168, 0.0553], ["Ga", 0.3331, 0.4966, 0.0577], ["Ga", 0.505, 0.8383, 0.057], ["Ga", 0.501, 0.3325, 0.055], ["Ga", 0.6674, 0.6669, 0.0566], ["Ga", 0.8358, 0.0031, 0.0555], ["Ga", 0.6682, 0.1677, 0.0545], ["Ga", 0.8321, 0.4993, 0.055], ["Ga", 0.9988, 0.8327, 0.0548], ["Ga", 0.9989, 0.3328, 0.0551], ["N", 0.0, 0.5, 0.0697], ["N", 0.1667, 0.8333, 0.0697], ["N", 0.0, 0.0, 0.0697], ["N", 0.1667, 0.3333, 0.0697], ["N", 0.3333, 0.6667, 0.0697], ["N", 0.3333, 0.1667, 0.0697], ["N", 0.5, 0.5, 0.0697], ["N", 0.6667, 0.8333, 0.0697], ["N", 0.5, 0.0, 0.0697], ["N", 0.6667, 0.3333, 0.0697], ["N", 0.8333, 0.6667, 0.0697], ["N", 0.8333, 0.1667, 0.0697], ["Ga", 0.0, 0.5, 0.1119], ["Ga", 0.1667, 0.8333, 0.1119], ["Ga", 0.0, 0.0, 0.1119], ["Ga", 0.1667, 0.3333, 0.1119], ["Ga", 0.3333, 0.6667, 0.1119], ["Ga", 0.3333, 0.1667, 0.1119], ["Ga", 0.5, 0.5, 0.1119], ["Ga", 0.6667, 0.8333, 0.1119], ["Ga", 0.5, 0.0, 0.1119], ["Ga", 0.6667, 0.3333, 0.1119], ["Ga", 0.8333, 0.6667, 0.1119], ["Ga", 0.8333, 0.1667, 0.1119], ["N", 0.1667, 0.6667, 0.1257], ["N", 0.3333, 1.0, 0.1257], ["N", 0.1667, 0.1667, 0.1257], ["N", 0.3333, 0.5, 0.1257], ["N", 0.5, 0.8333, 0.1257], ["N", 0.5, 0.3333, 0.1257], ["N", 0.6667, 0.6667, 0.1257], ["N", 0.8333, 1.0, 0.1257], ["N", 0.6667, 0.1667, 0.1257], ["N", 0.8333, 0.5, 0.1257], ["N", 0.0, 0.8333, 0.1257], ["N", 1.0, 0.3333, 0.1257], ["Ga", 0.1667, 0.6667, 0.1678], ["Ga", 0.3333, 1.0, 0.1678], ["Ga", 0.1667, 0.1667, 0.1678], ["Ga", 0.3333, 0.5, 0.1678], ["Ga", 0.5, 0.8333, 0.1678], ["Ga", 0.5, 0.3333, 0.1678], ["Ga", 0.6667, 0.6667, 0.1678], ["Ga", 0.8333, 1.0, 0.1678], ["Ga", 0.6667, 0.1667, 0.1678], ["Ga", 0.8333, 0.5, 0.1678], ["Ga", 0.0, 0.8333, 0.1678], ["Ga", 1.0, 0.3333, 0.1678], ["N", 0.0, 0.5, 0.1816], ["N", 0.1667, 0.8333, 0.1816], ["N", 0.0, 0.0, 0.1816], ["N", 0.1667, 0.3333, 0.1816], ["N", 0.3333, 0.6667, 0.1816], ["N", 0.3333, 0.1667, 0.1816], ["N", 0.5, 0.5, 0.1816], ["N", 0.6667, 0.8333, 0.1816], ["N", 0.5, 0.0, 0.1816], ["N", 0.6667, 0.3333, 0.1816], ["N", 0.8333, 0.6667, 0.1816], ["N", 0.8333, 0.1667, 0.1816], ["Ga", 0.0, 0.5, 0.2238], ["Ga", 0.1667, 0.8333, 0.2238], ["Ga", 0.0, 0.0, 0.2238], ["Ga", 0.1667, 0.3333, 0.2238], ["Ga", 0.3333, 0.6667, 0.2238], ["Ga", 0.3333, 0.1667, 0.2238], ["Ga", 0.5, 0.5, 0.2238], ["Ga", 0.6667, 0.8333, 0.2238], ["Ga", 0.5, 0.0, 0.2238], ["Ga", 0.6667, 0.3333, 0.2238], ["Ga", 0.8333, 0.6667, 0.2238], ["Ga", 0.8333, 0.1667, 0.2238], ["N", 0.1667, 0.6667, 0.2376], ["N", 0.3333, 1.0, 0.2376], ["N", 0.1667, 0.1667, 0.2376], ["N", 0.3333, 0.5, 0.2376], ["N", 0.5, 0.8333, 0.2376], ["N", 0.5, 0.3333, 0.2376], ["N", 0.6667, 0.6667, 0.2376], ["N", 0.8333, 1.0, 0.2376], ["N", 0.6667, 0.1667, 0.2376], ["N", 0.8333, 0.5, 0.2376], ["N", 0.0, 0.8333, 0.2376], ["N", 1.0, 0.3333, 0.2376], ["H", 0.3333, 1.0, 0.2595], ["H", 0.1667, 0.1667, 0.2595], ["H", 0.3333, 0.5, 0.2595], ["H", 0.5, 0.8333, 0.2595], ["H", 0.6667, 0.6667, 0.2595], ["H", 0.6667, 0.1667, 0.2595], ["H", 0.8333, 0.5, 0.2595], ["H", 0.0, 0.8333, 0.2595], ["H", 1.0, 0.3333, 0.2595], ["O", 0.8548, 0.0511, 0.7981], ["O", 0.7767, 0.6404, 0.9605], ["Pr", 0.8676, 0.1067, 0.8674], ["Al", 0.97, 0.9916, 0.8073], ["Pr", 0.9246, 0.8256, 0.7349], ["Pr", 0.2938, 0.4964, 0.6803], ["O", 0.0322, 0.8229, 0.8874], ["O", 0.4362, 0.2011, 0.894], ["Al", 0.2787, 0.1377, 0.8173], ["Al", 0.5504, 0.1229, 0.7225], ["Pr", 0.2897, 0.842, 0.6773], ["O", 0.2427, 0.6839, 0.7615], ["O", 0.186, 0.3952, 0.962], ["O", 0.4903, 0.7244, 0.9304], ["O", 0.8648, 0.6825, 0.6436], ["O", 0.3395, 0.0987, 0.7856], ["O", 0.6664, 0.6388, 0.9106], ["O", 0.1718, 0.3096, 0.6458], ["O", 0.754, 0.5561, 0.8157], ["Pr", 0.6165, 0.8703, 0.8192], ["Pr", 0.4403, 0.6345, 0.8835], ["O", 0.6957, 0.5824, 0.7472], ["O", 0.8391, 0.1569, 0.6482], ["Al", 0.9089, 0.6723, 0.797], ["Al", 0.0897, 0.9689, 0.8651], ["Al", 0.0141, 0.8358, 0.6572], ["O", 0.2616, 0.6356, 0.6447], ["O", 0.7155, 0.8405, 0.963], ["O", 0.9846, 0.6644, 0.7644], ["O", 0.0056, 0.513, 0.9594], ["O", 0.8472, 0.1718, 0.9567], ["O", 0.5855, 0.2938, 0.829], ["Pr", 0.8377, 0.3935, 0.8359], ["Pr", 0.5873, 0.1579, 0.7882], ["Al", 0.6891, 0.44, 0.729], ["O", 0.6652, 0.3323, 0.644], ["O", 0.9434, 0.8446, 0.7889], ["O", 0.583, 0.2715, 0.7433], ["Pr", 0.4451, 0.26, 0.6703], ["Al", 0.6155, 0.6775, 0.9454], ["O", 0.4931, 0.525, 0.9633], ["O", 0.3504, 0.3955, 0.9], ["O", 0.225, 0.991, 0.8405], ["O", 0.1623, 0.8538, 0.6397], ["O", 0.8622, 0.5132, 0.879], ["Pr", 0.6512, 0.9557, 0.6752], ["Pr", 0.6677, 0.974, 0.9284], ["O", 0.159, 0.8198, 0.9573], ["O", 0.7111, 0.1347, 0.8333], ["Pr", 0.0375, 0.1515, 0.6846], ["O", 0.1339, 0.1419, 0.8032], ["O", 0.5292, 0.9984, 0.7481], ["O", 0.2735, 0.2753, 0.6974], ["Pr", 0.0257, 0.4838, 0.7488], ["Pr", 0.0914, 0.2119, 0.9292], ["O", 0.9826, 0.2851, 0.8982], ["Pr", 0.2469, 0.6251, 0.9471], ["O", 0.4796, 0.4851, 0.6468], ["O", 0.0438, 0.0248, 0.9614], ["O", 0.4072, 0.0658, 0.6989], ["Pr", 0.1552, 0.6997, 0.8695], ["Pr", 0.7873, 0.6754, 0.867], ["Pr", 0.8435, 0.3547, 0.6765], ["O", 0.4863, 0.9714, 0.9594], ["Al", 0.5422, 0.5579, 0.7642], ["O", 0.6104, 0.432, 0.6955], ["O", 0.8513, 0.319, 0.7836], ["O", 0.4607, 0.4252, 0.7908], ["Pr", 0.3352, 0.0048, 0.9321], ["Pr", 0.5289, 0.3826, 0.9315], ["O", 0.5757, 0.7169, 0.78], ["O", 0.3493, 0.1965, 0.9578], ["O", 0.4509, 0.9322, 0.8119], ["O", 0.6961, 0.1616, 0.7006], ["Pr", 0.2522, 0.2502, 0.7506], ["O", 0.0465, 0.8162, 0.6929], ["O", 0.0543, 0.0667, 0.7313], ["O", 0.3498, 0.8872, 0.8912], ["O", 0.0059, 0.9845, 0.6459], ["O", 0.4782, 0.9755, 0.6453], ["O", 0.939, 0.9361, 0.8443], ["O", 0.4061, 0.5132, 0.7383], ["Pr", 0.6817, 0.6495, 0.6735], ["O", 0.6527, 0.8006, 0.6425], ["O", 0.1077, 0.3383, 0.774], ["O", 0.629, 0.8677, 0.8676], ["O", 0.5564, 0.5621, 0.8474], ["Al", 0.3271, 0.258, 0.8783], ["O", 0.8756, 0.9813, 0.9094], ["Pr", 0.9347, 0.8305, 0.9347], ["Pr", 0.8587, 0.3633, 0.9238], ["Al", 0.5594, 0.4397, 0.823], ["O", 0.3021, 0.6312, 0.8416], ["O", 0.2014, 0.5802, 0.9025], ["Pr", 0.2524, 0.4325, 0.8182], ["O", 0.6698, 0.3223, 0.9572], ["O", 0.7692, 0.8516, 0.7012], ["O", 0.0315, 0.6737, 0.8229], ["O", 0.0118, 0.3134, 0.8302], ["O", 0.0618, 0.3847, 0.6986], ["O", 0.1532, 0.1241, 0.8844], ["O", 0.4335, 0.7553, 0.6945], ["Al", 0.9485, 0.238, 0.7953], ["Pr", 0.4562, 0.7614, 0.7444], ["O", 0.8531, 0.4703, 0.718], ["Pr", 0.2271, 0.8386, 0.7929], ["Pr", 0.5103, 0.0741, 0.8629], ["O", 0.6892, 0.149, 0.8962], ["O", 0.3468, 0.2892, 0.8403]]}, "definitions": "The barrier for holes is the channel's valence edge less the insulator's, and that for electrons is the insulator's conduction edge less the channel's. By our own rule, the glass's valence edge passes over one filled level for every 20 anions, which in oxides usually puts it 0.2 to 0.7 eV under the highest, and with nitrogen can put it further. Its conduction edge passes over up to as many empty levels that are spread over fewer than ten atoms.", "run_times": ["r²SCAN and HSE06 on the channel's crystal in our DFT code (4 atoms): 11 s on 16 vCPUs (Intel Xeon).", "melt, quench and vibrations of the glass with PET-MAD, 6 runs (100 atoms): 1,704 to 2,248 s each on 4 vCPUs (AMD EPYC).", "r²SCAN relaxation of the glass in our DFT code, 6 runs (100 atoms): 174 to 504 s each on 16 vCPUs (AMD EPYC).", "levels of the glass in our DFT code, once with HSE06 and twice with dielectric-dependent PBE0, 6 runs (100 atoms): 369 to 970 s each on 16 vCPUs (AMD EPYC, Intel Xeon).", "melt and quench of the insulator on the channel with PET-MAD, 10 runs (277 atoms): 796 to 1,995 s each on 16 vCPUs (AMD EPYC).", "r²SCAN relaxation of the stack in our DFT code, 10 runs (367 atoms): 469 to 1,145 s each on 16 vCPUs (Intel Xeon)."]}